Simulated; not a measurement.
{"formula": "TlCo2O4", "space_group": "P2/m", "property": "effective masses", "method": {"name": "r²SCAN+U without spin–orbit coupling or phonons, as the bare bands' conductivity masses, averaged over each edge's carriers at 300 K", "program": "The DFT code and BoltzTraP2 26.3.1", "known_error": "We have no test on magnets, whose masses depend strongly on the functional and the U."}, "notes": ["A carrier's mass is the harmonic mean over directions.", "The distance to the next band is the least at one k-point, among the states within 0.1 eV of the edge.", "Spin–orbit coupling on its heavy atoms can change the masses markedly.", "The moments are held in their order, which a real crystal may have lost at 300 K. Another order, even of nearly the same energy, can halve or double a heavy mass.", "These masses can depend strongly on the U, and with the same U two codes differed by a quarter in one of our tests. Real carriers in such a crystal may hop as small polarons, which are left out.", "The remaining notes are on the crystal's structure and ground state.", "In our tests on oxides, the gap in r²SCAN with a U missed measured ones by 0.5 eV on average, and was about as often too wide as too narrow.", "r²SCAN+U can choose the wrong magnetic order, or give one to a crystal that really has none."], "values": {"electron_mass_mₑ": 1.2, "electron_masses_by_direction_mₑ": {"at 22° from [10−1]": 0.92, "along b": 1.1, "at 3° from [101]": 2.3}, "electron_density_of_states_mass_mₑ": 1.1, "effective_density_of_conduction_states_at_300_K_per_cm3": 2.9e+19, "distance_to_the_next_conduction_band_of_its_spin_eV": 0.15, "hole_mass_mₑ": 0.21, "hole_masses_by_direction_mₑ": {"along b": 0.083, "at 3° from [10−1]": 0.68, "at 22° from [101]": 1.7}, "hole_density_of_states_mass_mₑ": 0.42, "effective_density_of_valence_states_at_300_K_per_cm3": 6.9e+18, "distance_to_the_next_valence_band_of_its_spin_eV": 0.62}, "structure": {"cell": {"a": 4.828, "b": 2.892, "c": 6.655, "beta": 103.05}, "sites": [["Tl", "1a", 0, 0, 0], ["Co", "1f", 0, 0.5, 0.5], ["Co", "1g", 0.5, 0, 0.5], ["O", "2m", 0.2062, 0, 0.6479], ["O", "2n", 0.2841, 0.5, 0.3532]], "relaxed_in": "r²SCAN+U (U = 2.3 eV on Co)", "starting_structure": "a calculated one, made by putting other elements into a structure from the Materials Project or the Crystallography Open Database and relaxing it with the learned potential PET-OMat"}, "ground_state": {"method": "r²SCAN+U", "program": "dft", "energy_above_hull_meV_per_atom": 163, "magnetic_order": "antiferromagnetic"}, "notes_on_the_results": {"notes": ["The magnetic cell is twice as large as the crystal's primitive cell. That folds the bands, so the next band can be the same one, brought from another wavevector."]}, "run_times": {"this_property": ["r²SCAN+U single point with band energies, 5 runs (14 atoms, 240 k-points, spin-polarised): from 38 s (bands at 86 k-points) to 64 s (bands at 255 k-points) on 16 vCPUs (Intel Xeon), summing to 4.0 min.", "BoltzTraP2, band interpolation and Boltzmann transport (14 atoms, 6 bands, 596 irreducible k-points): 7 s on 4 vCPUs (AMD EPYC).", "Together these used 64 vCPU-minutes."]}}